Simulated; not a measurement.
{"material": "amorphous SiO₂/largely crystalline HfO₂ with an oxide layer of 75% Ge and 25% Sc", "family": "dipole layers between amorphous silica and largely crystalline hafnia", "design": {"dopant": "Ge", "codopant": "Sc", "share": 25}, "added_cations_1e14_per_cm2": {"Ge": 5.44, "Sc": 1.81}, "method": "Learned potentials made this structure. NEP89 quenched the two films, and PET-MAD relaxed them, and then, with every mass set to 25 u, melted the middle of the stack at 5000 K, held it at 3200 K for 4.5 ps, cooled it to 1400 K in 9 ps and then to 100 K, and relaxed it. r²SCAN at 500 eV (PAW, Γ point, dipole correction) then relaxed it for up to 12 steps, towards 0.12 eV/Å. Atoms tagged 0 stayed where the potentials put them, and those tagged 2 moved as one body. The undoped stacks' and crystalline oxides' values were calculated beforehand in the DFT code, with the same PAW files. A threshold shift is the vacuum step of a blank, which is the same stack with a layer of HfO₂, less this stack's.", "check_against_measurements": "This method missed its check: for six elements, differences between mean shifts were 0.32 V off, where 0.25 was allowed and predicting no change gives 0.44. That supports a large change's direction, and not its size. The other quantities are unchecked. No measured shift was compared for Ge. Measured with Sc alone, in other stacks: −0.05 V for a whole film of its oxide, with fixed charge taken out (Adachi et al., ECS Transactions 11(4), 157, 2007).", "limits": "There is no silicon channel, gate metal or fixed charge, and the layer was put at the interface by hand. The potentials have no explicit long-range electrostatics. PET-MAD's energies favour large dipoles more than r²SCAN's do, so it probably exaggerates differences between layers. The slab's free faces can set its gap. The melt's height is fixed by an assumed volume for each oxide, which the added thickness mostly repeats.", "note": "This is one small glass. Its step scatters from glass to glass by 0.6 to 1.2 V, depending on the layer, so only the mean of many is a prediction. A state's shares are as the DFT code divides it among the atoms, and another division would give other shares.", "zero_of_the_shifts": "The blank only adds HfO₂ to HfO₂, which should shift nothing, yet its vacuum step lies 0.26 ± 0.05 V from that of the stack with no layer, for an unknown cause. So the zero of these shifts is unsure by about that much, and those from the blank were mostly more negative than the measured ones. This layer's mean shift is negative from the blank and positive from the stack with no layer, so the calculation doesn't show which way it moves a threshold.", "threshold_shift_of_all_cells_V": {"mean": -0.176, "standard_error": 0.079, "cells": 125, "mean_from_the_stack_with_no_layer": 0.093}, "r2SCAN": {"vacuum_step_hafnia_less_silica_eV": -1.045, "slab_gap_eV": 3.8, "highest_filled_state_shares": {"O": 0.94, "Si": 0.0, "Hf": 0.05, "Ge": 0.0, "Sc": 0.0}, "lowest_empty_state_shares": {"O": 0.57, "Si": 0.04, "Hf": 0.07, "Ge": 0.28, "Sc": 0.04}, "threshold_shift_V": -0.657, "largest_force_left_eV_per_angstrom": 2.385, "dopants": {"Ge": {"effective_coordination_number": 3.95, "oxygen_bond_angstrom": 1.748, "share_of_its_oxygens_on_Si": 0.48, "share_of_its_oxygens_on_Hf": 0.38}, "Sc": {"effective_coordination_number": 4.08, "oxygen_bond_angstrom": 2.048, "share_of_its_oxygens_on_Si": 0.33, "share_of_its_oxygens_on_Hf": 0.44}}, "Si_O_Si_bridges": 40, "oxygens_on_one_Si": 16, "O_O_bonds": 0}, "structure_from_the_learned_potentials": {"cell_angstrom": [10.5, 10.5, 29.0], "elements": "O O O O O Si Si Si Si O Si Si O O O O O O O O Si Si O O Si Si O O O O Si O O Si Si O O Si O O Si Si Si Si O Si O O O O O O Si Si O O O Si O O O O O Si O O O O O Si O O Hf O Hf Hf Hf Hf O O O O O O O O O O O Hf O O O O O O O O O O O O O O Hf Hf Hf O O O O O Hf Hf Hf O O O O O Hf Hf Hf Hf Hf Hf O Hf O Hf Hf O O O O O Hf Hf O O Hf O O O O O Ge O Sc O O Ge O O O Ge Ge Ge Sc O O Ge O O O O O", "tags": "01101001111001001110010101100011110000111111101110000111000000000011100122111121112121122122212112121221121221212121121212212222112211112122211211111111111111111111111", "positions_angstrom": [[1.5, 6.109, 8.648], [0.823, 5.618, 13.935], [2.451, 7.868, 14.794], [9.453, 1.032, 5.321], [2.052, 0.569, 12.55], [4.208, 8.184, 6.326], [9.647, 2.476, 6.116], [0.144, 7.854, 11.683], [2.864, 7.455, 13.294], [4.292, 0.606, 11.253], [7.966, 4.794, 9.49], [3.072, 6.487, 8.515], [7.533, 4.379, 8.017], [1.638, 7.763, 12.272], [8.498, 3.562, 5.702], [2.8, 2.696, 7.64], [2.26, 1.585, 9.988], [1.979, 8.529, 17.722], [5.819, 6.995, 11.839], [9.347, 2.106, 7.679], [7.524, 4.675, 6.431], [0.152, 5.134, 12.536], [7.769, 8.031, 7.76], [1.399, 4.777, 11.541], [6.704, 9.218, 7.79], [0.01, 6.687, 8.965], [9.39, 5.602, 9.44], [3.265, 4.152, 5.556], [8.193, 6.123, 6.046], [9.105, 8.671, 5.52], [2.933, 1.429, 11.478], [0.901, 10.082, 14.824], [9.059, 0.866, 9.86], [8.058, 1.865, 10.692], [9.963, 10.041, 5.832], [0.976, 9.902, 5.313], [5.645, 8.907, 6.605], [2.952, 1.328, 8.505], [6.567, 1.352, 10.404], [4.598, 4.616, 11.144], [5.266, 6.028, 10.66], [5.606, 8.404, 12.568], [9.281, 2.565, 13.535], [4.601, 1.877, 15.692], [9.847, 6.473, 12.061], [2.338, 2.895, 6.084], [8.339, 1.728, 12.368], [3.965, 6.704, 9.898], [6.68, 5.656, 9.961], [3.351, 7.867, 7.679], [0.69, 3.065, 5.951], [9.98, 10.101, 7.455], [4.397, 5.188, 6.194], [5.402, 0.215, 10.068], [5.94, 9.35, 9.256], [5.093, 3.397, 16.128], [5.934, 4.643, 5.991], [2.359, 10.478, 5.928], [3.961, 5.355, 7.762], [3.424, 9.337, 5.506], [2.252, 0.192, 7.56], [2.692, 1.472, 5.333], [4.458, 0.77, 8.768], [8.807, 7.499, 6.653], [10.143, 7.243, 7.516], [4.354, 6.725, 5.579], [0.124, 7.89, 10.066], [9.581, 3.935, 12.727], [8.202, 3.433, 10.345], [9.003, 0.622, 8.236], [7.481, 0.161, 7.806], [4.028, 8.493, 12.869], [3.898, 4.898, 23.258], [5.048, 3.147, 23.683], [2.859, 8.571, 19.62], [5.406, 3.205, 18.213], [0.32, 6.488, 18.286], [7.845, 4.573, 16.34], [10.298, 3.156, 23.687], [3.012, 1.656, 15.176], [4.625, 8.057, 18.959], [1.457, 3.086, 20.139], [2.606, 3.154, 23.634], [9.203, 5.201, 17.658], [5.368, 4.898, 21.869], [9.417, 6.614, 19.857], [6.839, 6.671, 19.949], [5.367, 8.4, 21.867], [10.294, 10.155, 23.682], [5.433, 9.904, 18.088], [7.852, 10.154, 23.632], [7.894, 8.403, 21.675], [5.369, 1.401, 21.864], [6.528, 2.903, 19.96], [2.603, 10.151, 23.63], [1.368, 10.03, 19.998], [8.901, 5.377, 14.921], [2.647, 1.406, 21.674], [3.379, 5.904, 13.149], [2.645, 8.405, 21.67], [7.045, 10.312, 16.513], [5.045, 10.15, 23.679], [5.043, 6.648, 23.682], [1.464, 4.898, 18.095], [8.185, 8.43, 19.491], [1.233, 10.156, 22.156], [2.455, 1.377, 19.509], [7.896, 4.902, 21.677], [10.294, 6.652, 23.683], [3.958, 6.54, 16.795], [7.851, 6.656, 23.633], [9.923, 9.148, 12.376], [6.486, 3.15, 22.157], [8.148, 1.631, 19.579], [1.236, 3.156, 22.159], [3.895, 10.388, 19.392], [4.464, 9.181, 16.441], [7.898, 1.406, 21.676], [6.745, 10.162, 19.804], [7.855, 3.154, 23.634], [2.66, 4.637, 19.536], [3.896, 8.399, 23.255], [9.146, 8.403, 23.26], [8.248, 5.006, 19.599], [6.482, 6.65, 22.158], [9.149, 4.902, 23.261], [2.602, 6.655, 23.626], [3.901, 1.4, 23.258], [1.773, 6.732, 19.921], [0.225, 10.124, 18.065], [6.484, 10.151, 22.157], [0.117, 8.405, 21.87], [3.756, 2.823, 19.199], [9.179, 3.227, 19.759], [8.335, 2.65, 14.943], [4.523, 5.052, 18.866], [9.15, 1.405, 23.262], [5.59, 6.534, 17.974], [0.119, 1.409, 21.871], [2.647, 4.9, 21.672], [1.231, 6.654, 22.154], [6.799, 4.763, 18.105], [9.263, 10.419, 19.453], [0.117, 4.904, 21.868], [0.694, 6.79, 16.373], [1.578, 1.044, 17.839], [3.163, 8.002, 16.387], [9.688, 8.329, 18.057], [7.289, 8.294, 15.766], [3.094, 2.835, 12.323], [7.554, 2.345, 17.467], [8.138, 1.164, 16.183], [9.677, 0.72, 16.793], [6.156, 9.704, 11.744], [6.91, 8.277, 17.865], [9.908, 9.532, 14.095], [10.245, 6.434, 15.051], [1.696, 1.049, 14.197], [6.742, 0.29, 13.367], [6.442, 8.705, 13.959], [0.238, 2.034, 13.972], [3.095, 4.562, 12.046], [6.782, 6.356, 16.166], [8.532, 0.08, 14.404], [9.326, 8.036, 14.865], [4.856, 1.267, 17.24], [5.56, 1.277, 14.523]]}, "structure_after_r2SCAN": {"cell_angstrom": [10.5, 10.5, 29.0], "elements": "O O O O O Si Si Si Si O Si Si O O O O O O O O Si Si O O Si Si O O O O Si O O Si Si O O Si O O Si Si Si Si O Si O O O O O O Si Si O O O Si O O O O O Si O O O O O Si O O Hf O Hf Hf Hf Hf O O O O O O O O O O O Hf O O O O O O O O O O O O O O Hf Hf Hf O O O O O Hf Hf Hf O O O O O Hf Hf Hf Hf Hf Hf O Hf O Hf Hf O O O O O Hf Hf O O Hf O O O O O Ge O Sc O O Ge O O O Ge Ge Ge Sc O O Ge O O O O O", "tags": "01101001111001001110010101100011110000111111101110000111000000000011100122111121112121122122212112121221121221212121121212212222112211112122211211111111111111111111111", "positions_angstrom": [[1.5, 6.109, 8.648], [0.504, 5.042, 13.899], [2.129, 7.08, 14.848], [9.453, 1.032, 5.321], [1.918, 0.203, 12.404], [4.208, 8.184, 6.326], [9.647, 2.476, 6.116], [-0.075, 7.516, 11.77], [2.637, 6.922, 13.324], [4.223, 0.232, 11.213], [7.932, 4.649, 9.524], [3.072, 6.487, 8.515], [7.533, 4.379, 8.017], [1.438, 7.317, 12.317], [8.498, 3.562, 5.702], [2.8, 2.696, 7.64], [2.249, 1.454, 9.981], [1.735, 7.45, 17.664], [5.552, 6.373, 11.999], [9.347, 2.106, 7.679], [7.524, 4.675, 6.431], [-0.018, 4.708, 12.405], [7.769, 8.031, 7.76], [1.237, 4.345, 11.424], [6.704, 9.218, 7.79], [-0.039, 6.589, 8.963], [9.373, 5.432, 9.392], [3.265, 4.152, 5.556], [8.193, 6.123, 6.046], [9.105, 8.671, 5.52], [2.878, 1.098, 11.458], [0.859, 9.482, 14.617], [9.06, 0.764, 9.846], [8.005, 1.658, 10.711], [9.963, 10.041, 5.832], [0.976, 9.902, 5.313], [5.645, 8.907, 6.605], [2.952, 1.328, 8.505], [6.525, 1.039, 10.521], [4.299, 4.268, 10.826], [5.118, 5.679, 10.612], [5.426, 7.798, 12.711], [9.199, 2.139, 13.48], [4.452, 0.843, 15.609], [9.68, 6.063, 11.979], [2.338, 2.895, 6.084], [8.301, 1.296, 12.305], [3.958, 6.617, 9.899], [6.606, 5.432, 10.011], [3.351, 7.867, 7.679], [0.69, 3.065, 5.951], [9.98, 10.101, 7.455], [4.397, 5.188, 6.194], [5.313, 0.079, 9.996], [5.896, 9.258, 9.219], [5.048, 2.284, 16.113], [5.934, 4.643, 5.991], [2.359, 10.478, 5.928], [3.961, 5.355, 7.762], [3.424, 9.337, 5.506], [2.252, 0.192, 7.56], [2.692, 1.472, 5.333], [4.458, 0.77, 8.768], [8.807, 7.499, 6.653], [10.143, 7.243, 7.516], [4.354, 6.725, 5.579], [-0.03, 7.701, 10.148], [9.455, 3.485, 12.606], [8.079, 3.225, 10.325], [9.003, 0.622, 8.236], [7.481, 0.161, 7.806], [3.849, 7.965, 13.058], [3.532, 3.519, 23.177], [4.682, 1.768, 23.602], [2.527, 7.222, 19.556], [5.097, 1.944, 18.166], [-0.064, 5.043, 18.194], [7.375, 3.656, 16.168], [9.932, 1.778, 23.606], [2.879, 0.936, 15.101], [4.354, 6.803, 19.006], [1.13, 1.74, 20.066], [2.24, 1.776, 23.552], [8.805, 3.979, 17.555], [5.003, 3.519, 21.788], [9.054, 5.205, 19.826], [6.469, 5.297, 19.906], [5.002, 7.021, 21.785], [9.929, 8.777, 23.6], [5.148, 8.58, 18.068], [7.487, 8.775, 23.551], [7.529, 7.025, 21.594], [5.003, 0.022, 21.783], [6.224, 1.59, 19.848], [2.238, 8.773, 23.548], [1.064, 8.684, 19.935], [8.301, 5.084, 15.124], [2.282, 0.028, 21.593], [3.163, 5.388, 13.095], [2.28, 7.026, 21.588], [6.788, 8.851, 16.569], [4.68, 8.772, 23.598], [4.677, 5.27, 23.6], [1.079, 3.47, 17.994], [7.864, 6.973, 19.441], [0.868, 8.778, 22.075], [2.122, 0.054, 19.42], [7.531, 3.524, 21.596], [9.928, 5.274, 23.602], [3.287, 5.273, 17.033], [7.486, 5.278, 23.551], [9.681, 8.725, 12.525], [6.121, 1.772, 22.076], [7.868, 0.281, 19.534], [0.871, 1.778, 22.077], [3.565, 9.099, 19.255], [4.334, 7.63, 16.474], [7.532, 0.027, 21.595], [6.428, 8.814, 19.735], [7.49, 1.775, 23.552], [2.297, 3.299, 19.423], [3.53, 7.021, 23.174], [8.78, 7.024, 23.179], [7.854, 3.627, 19.507], [6.117, 5.271, 22.076], [8.784, 3.524, 23.18], [2.236, 5.276, 23.544], [3.536, 0.021, 23.176], [1.447, 5.378, 19.8], [0.002, 8.717, 18.008], [6.119, 8.773, 22.076], [-0.248, 7.026, 21.789], [3.349, 1.516, 18.95], [8.861, 1.902, 19.705], [8.17, 2.26, 14.702], [4.205, 3.733, 18.889], [8.784, 0.027, 23.18], [5.139, 5.268, 17.939], [-0.246, 0.03, 21.789], [2.281, 3.521, 21.591], [0.866, 5.275, 22.072], [6.447, 3.524, 17.99], [8.968, 9.139, 19.263], [-0.248, 3.526, 21.787], [0.393, 5.632, 16.392], [1.076, -0.199, 17.834], [2.822, 6.775, 16.387], [9.455, 6.958, 18.149], [6.918, 6.908, 15.654], [3.088, 2.465, 12.335], [7.421, 0.932, 17.421], [7.811, -0.318, 16.283], [9.437, -0.902, 16.51], [5.995, 9.031, 11.814], [6.656, 6.815, 17.821], [9.736, 9.003, 14.342], [9.906, 5.758, 15.035], [1.543, 0.483, 14.086], [6.705, -0.246, 13.163], [6.365, 7.89, 14.014], [0.114, 1.535, 13.988], [2.931, 4.141, 11.912], [6.001, 5.118, 16.029], [8.261, -0.44, 14.473], [9.244, 7.384, 14.842], [4.643, 0.042, 17.08], [5.399, 0.284, 14.436]]}, "run_times": ["melt and quench of 2 cells with the learned potential PET-MAD, 64 runs (167 atoms): 2,068 to 11,118 s each on 4 vCPUs (AMD EPYC, Intel Xeon).", "r²SCAN relaxation, 128 runs (167 atoms): 99 to 1,210 s each on 16 vCPUs (AMD EPYC, Intel Xeon).", "HSE06 single point, 4 runs (167 atoms): 429 to 736 s each on 16 vCPUs (AMD EPYC)."]}